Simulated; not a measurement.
{"formula": "Ba2CaCrN4", "space_group": "Pmmn", "property": "spin–orbit splittings at the band edges", "method": {"name": "r²SCAN with spin–orbit coupling", "program": "dft", "known_error": "In our tests on 11 semiconductors with no atom heavier than tellurium, r²SCAN's split-off energies were typically 5% under the measured ones (in Carrier and Wei, arXiv:cond-mat/0403409), while its gaps are usually too narrow, and its spin splittings have had only one test against measurement (Sakano et al., arXiv:1205.3005)."}, "notes": ["The bands, and so the gap, were made self-consistent with spin–orbit coupling, with no atom moved.", "The crystal has an inversion, which with time reversal keeps every level twofold, so no band's spins are split.", "Coordinates of k are in the reciprocal axes of the conventional cell."], "values": {"r²SCAN_gap_without_the_coupling_eV": 1.07, "r²SCAN_gap_with_the_coupling_eV": 1.07, "valence_top_at": "zone-boundary point k = (0, 0, 0.5)", "conduction_bottom_at": "Γ", "valence_spin_splitting_meV": 0, "valence_spin_splitting_coefficient_α_eV_Å": 0, "conduction_spin_splitting_meV": 0, "conduction_spin_splitting_coefficient_α_eV_Å": 0}, "structure": {"origin_choice": 2, "cell": {"a": 5.958, "b": 7.669, "c": 6.284}, "sites": [["Ba", "4e", 0.25, 0.0046, 0.231], ["Ca", "2a", 0.25, 0.25, 0.7653], ["Cr", "2b", 0.25, 0.75, 0.8057], ["N", "4e", 0.25, 0.5574, 0.6605], ["N", "4f", 0.5172, 0.25, 0.024]], "relaxed_in": "r²SCAN", "starting_structure": "a calculated one from the Alexandria database"}, "ground_state": {"method": "r²SCAN", "program": "dft", "energy_above_hull_meV_per_atom": 96, "magnetic_order": "none"}, "notes_on_the_results": {"notes": ["Without the coupling, neither edge is a threefold level that lies clear of the other bands, so no split-off energy is given.", "The remaining notes are on the crystal's structure and ground state.", "At its size, the gap in r²SCAN is typically 20 to 40% too narrow, by our tests, and can be under half the real one."]}, "run_times": {"this_property": ["r²SCAN+SOC single point with band energies (16 atoms, 36 k-points, with a search for the band edges over many further k-points): 18 s on 16 vCPUs (AMD EPYC)."]}}